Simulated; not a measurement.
{"formula": "Y2MgNi2", "space_group": "P4/mbm", "property": "orbital make-up of the electronic states", "method": {"name": "r²SCAN, with Löwdin's projections of the states", "program": "our DFT code", "known_error": "In our tests on 61 crystals, our DFT code and VASP agreed within 0.05 eV on a centre and 1 point on a share nine times in ten, but another choice of orbitals often changes a share by 10 to 60% of itself, and typically moves a centre by 0.1 eV, or by 0.3 for an early metal's d and 0.7 for a metal's p."}, "notes": ["Our DFT code projects the states on free atoms' orbitals, made orthogonal by Löwdin's method, and our own script averages over energy, so counts and shares are approximate.", "A shell's centre is the mean energy of the middle 80% of its filled states, over all its element's atoms, and its marks are the means around their 10% and 90% points. Its count includes its share of the bonds, so a formally empty shell has one too.", "Energies are from the Fermi level, and states are counted down to −12 eV, or −17 for Y 4d. A shell may have gaps between its marks, so its centre is a mean and needn't be a level. Weight in a distant band can pull a mark far out, and the centre too.", "Densities of states are of both spins, and are converged to about 5%, except beside narrow peaks and in dips. Those at the Fermi level are averaged over about 0.1 eV, so beside a steep edge they take in its tail.", "The rest of the states lies in shells that aren't named, such as most elements' outer s, or in no orbital, as between the atoms. Most metals' empty p shells aren't projected on, so their neighbours' counts and shares take in part of that weight.", "The d shell of Y is wide enough to take in part of the neighbours' states, so its weight in the filled states and at the Fermi level can be too high."], "structure": {"cell": {"a": 7.335, "c": 3.754}, "sites": [["Y", "4g", 0.1755, 0.6755, 0], ["Mg", "2b", 0, 0, 0.5], ["Ni", "4h", 0.3834, 0.8834, 0.5]], "relaxed_in": "r²SCAN", "starting_structure": "a calculated one from the Materials Project"}, "values": {"filled_shells": {"Y 4d": {"electrons_per_atom": 2.3, "centre_eV": -2.03, "lower_mark_eV": -3.7, "upper_mark_eV": -0.3}, "Ni 3d": {"electrons_per_atom": 8.9, "centre_eV": -1.81, "lower_mark_eV": -2.6, "upper_mark_eV": -1.0}}, "states_at_the_fermi_level_per_eV_per_atom": 0.72, "mean_states_per_eV_per_atom_in_ranges_from_the_fermi_level": {"−1.5 to 0 eV": 1.14, "−0.3 to 0 eV": 0.63, "0 to 0.3 eV": 0.85, "0 to 1.5 eV": 0.76}, "shares_at_the_fermi_level_percent": {"Y 4d": 53, "Ni 3d": 22, "the rest": 25}, "states_at_the_fermi_level_per_eV_per_atom_of_its_element": {"Y 4d": 0.95, "Ni 3d": 0.4}}, "ground_state": {"method": "r²SCAN", "program": "our DFT code", "energy_above_hull_meV_per_atom": 5, "magnetic_order": "none"}, "notes_on_the_results": {"notes": ["Within 1.5 eV of the Fermi level the density of states, per eV and atom and averaged over about 0.1 eV, is highest (3.20) at −1.30 eV. It stays above half of that from −2.68 to −1.12 eV, which reaches beyond those 1.5 eV. Within 1.5 eV of the Fermi level it is lowest (0.49) at −0.40 eV."]}, "run_times": {"this_property": ["Our DFT code, r²SCAN single point with density of states (10 atoms, 250 k-points, 1,458-point k-mesh for the density of states): 18 s on 16 vCPUs (AMD EPYC)."]}}